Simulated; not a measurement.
{"material": "amorphous SiO₂/largely crystalline HfO₂ with an oxide layer of 75% Ti and 25% Y", "family": "dipole layers between amorphous silica and largely crystalline hafnia", "design": {"dopant": "Ti", "codopant": "Y", "share": 25}, "added_cations_1e14_per_cm2": {"Ti": 5.44, "Y": 1.81}, "method": "Learned potentials made this structure. NEP89 quenched the two films, and PET-MAD relaxed them, and then, with every mass set to 25 u, melted the middle of the stack at 5000 K, held it at 3200 K for 4.5 ps, cooled it to 1400 K in 9 ps and then to 100 K, and relaxed it. r²SCAN at 500 eV (PAW, Γ point, dipole correction) then relaxed it for up to 12 steps, towards 0.12 eV/Å. Atoms tagged 0 stayed where the potentials put them, and those tagged 2 moved as one body. The undoped stacks' and crystalline oxides' values were calculated beforehand in the DFT code, with the same PAW files. A threshold shift is the vacuum step of a blank, which is the same stack with a layer of HfO₂, less this stack's.", "check_against_measurements": "This method missed its check: for six elements, differences between mean shifts were 0.32 V off, where 0.25 was allowed and predicting no change gives 0.44. That supports a large change's direction, and not its size. The other quantities are unchecked. Measured with Ti alone, in other stacks: about +0.25 V for 1 nm of its oxide (Maeng et al., Applied Physics Letters 96, 082905, 2010). Measured with Y alone, in other stacks: −0.14 V for 0.1 nm of its oxide, and −0.22 V for 0.7 nm (Zheng et al., IEEE Transactions on Electron Devices, 2022).", "limits": "There is no silicon channel, gate metal or fixed charge, and the layer was put at the interface by hand. The potentials have no explicit long-range electrostatics. PET-MAD's energies favour large dipoles more than r²SCAN's do, so it probably exaggerates differences between layers. The slab's free faces can set its gap. The melt's height is fixed by an assumed volume for each oxide, which the added thickness mostly repeats.", "note": "This is one small glass. Its step scatters from glass to glass by 0.6 to 1.2 V, depending on the layer, so only the mean of many is a prediction. A state's shares are as the DFT code divides it among the atoms, and another division would give other shares.", "zero_of_the_shifts": "The blank only adds HfO₂ to HfO₂, which should shift nothing, yet its vacuum step lies 0.26 ± 0.05 V from that of the stack with no layer, for an unknown cause. So the zero of these shifts is unsure by about that much, and those from the blank were mostly more negative than the measured ones. This layer's mean shift is negative from the blank and positive from the stack with no layer, so the calculation doesn't show which way it moves a threshold.", "threshold_shift_of_all_cells_V": {"mean": -0.105, "standard_error": 0.063, "cells": 127, "mean_from_the_stack_with_no_layer": 0.158}, "r2SCAN": {"vacuum_step_hafnia_less_silica_eV": -1.845, "slab_gap_eV": 3.439, "highest_filled_state_shares": {"O": 0.94, "Si": 0.01, "Hf": 0.02, "Ti": 0.01, "Y": 0.01}, "lowest_empty_state_shares": {"O": 0.18, "Si": 0.0, "Hf": 0.04, "Ti": 0.77, "Y": 0.0}, "threshold_shift_V": 0.068, "largest_force_left_eV_per_angstrom": 0.099, "dopants": {"Ti": {"effective_coordination_number": 4.35, "oxygen_bond_angstrom": 1.876, "share_of_its_oxygens_on_Si": 0.35, "share_of_its_oxygens_on_Hf": 0.65}, "Y": {"effective_coordination_number": 5.08, "oxygen_bond_angstrom": 2.212, "share_of_its_oxygens_on_Si": 0.73, "share_of_its_oxygens_on_Hf": 0.36}}, "Si_O_Si_bridges": 39, "oxygens_on_one_Si": 18, "O_O_bonds": 0}, "structure_from_the_learned_potentials": {"cell_angstrom": [10.5, 10.5, 29.0], "elements": "O O Si O Si Si Si O O O O Si O O O O O O O Si O Si O Si O Si Si O O Si O Si O O O O O Si O O Si O Si Si O O Si O O O O Si Si O O O Si O Si O O O O O O O O Si O Si Si O O O O O Hf O O Hf Hf Hf O O Hf O O O O O Hf O O Hf Hf Hf Hf O O O O O Hf O Hf O O O Hf O O O O O O O Hf Hf Hf Hf Hf O Hf Hf O O O O O O Hf O O Hf O O O Hf O O Hf O O O O Ti O O Ti O Ti O O O Ti Ti O Ti O Y O O O O O Y O", "tags": "10101110010010010110101010010010010000111011101000000100111001110110001011212111111121122221121212111121122121122222111111212111111121111221111111111111111111111111111", "positions_angstrom": [[3.372, 0.922, 9.664], [4.858, 1.587, 7.477], [4.984, 6.873, 9.324], [4.294, 5.002, 6.555], [8.916, 5.212, 12.229], [3.927, 0.175, 10.991], [0.065, 7.488, 15.068], [9.667, 4.363, 5.96], [8.791, 8.791, 8.103], [3.433, 1.076, 12.249], [9.619, 6.216, 7.623], [8.195, 3.984, 6.58], [4.052, 5.986, 10.276], [8.882, 0.385, 5.008], [7.023, 5.058, 6.224], [8.535, 5.233, 10.621], [2.601, 3.229, 5.744], [4.898, 9.143, 16.255], [9.178, 2.857, 10.31], [2.325, 1.642, 5.844], [5.671, 3.184, 15.501], [7.65, 1.052, 5.854], [9.849, 8.407, 13.9], [9.894, 7.629, 8.359], [3.515, 9.064, 14.083], [5.708, 5.776, 6.812], [1.197, 8.036, 6.084], [5.223, 4.84, 12.249], [0.794, 8.129, 7.681], [0.125, 5.529, 6.529], [5.899, 7.954, 10.068], [8.999, 10.402, 8.109], [2.305, 1.253, 7.448], [3.474, 6.842, 12.689], [0.942, 1.291, 5.102], [7.701, 0.554, 7.406], [5.988, 5.991, 8.4], [3.509, 1.893, 8.354], [8.992, 1.217, 12.276], [7.783, 9.248, 11.475], [3.806, 5.532, 11.791], [0.524, 9.231, 5.231], [6.255, 9.038, 11.222], [4.432, 10.068, 14.996], [0.846, 1.707, 11.018], [8.339, 3.732, 8.177], [3.937, 8.374, 12.694], [3.242, 3.494, 8.364], [4.696, 9.592, 6.92], [5.389, 7.23, 6.15], [7.774, 2.646, 5.801], [4.857, 0.524, 6.219], [4.173, 8.086, 6.828], [6.591, 3.54, 10.192], [3.883, 7.493, 8.322], [3.593, 0.827, 5.235], [8.119, 3.909, 9.768], [3.421, 0.73, 15.601], [5.545, 3.448, 11.416], [1.544, 5.079, 7.189], [6.196, 0.616, 5.321], [4.085, 3.048, 10.89], [5.553, 0.436, 14.292], [10.147, 7.496, 9.925], [0.556, 6.672, 5.463], [9.384, 0.34, 9.674], [0.318, 8.604, 16.218], [10.387, 0.167, 5.588], [2.803, 8.039, 5.967], [2.924, 4.26, 6.959], [9.745, 1.474, 10.822], [10.269, 0.291, 7.199], [5.039, 2.671, 20.697], [8.462, 0.89, 21.19], [6.078, 4.407, 22.168], [4.989, 9.681, 20.827], [1.804, 6.153, 23.145], [5.902, 4.468, 17.625], [8.267, 6.641, 12.732], [1.455, 6.134, 19.373], [5.968, 6.391, 18.403], [7.787, 7.375, 14.614], [7.843, 9.204, 15.748], [8.448, 7.895, 21.134], [9.489, 0.905, 22.923], [2.502, 2.428, 17.504], [0.486, 0.891, 19.877], [6.077, 0.907, 22.175], [8.275, 2.654, 23.269], [3.133, 7.905, 23.106], [6.966, 6.159, 21.55], [4.535, 6.389, 16.891], [2.023, 2.718, 13.436], [1.804, 9.651, 23.148], [4.032, 7.937, 21.247], [6.967, 2.656, 21.55], [1.651, 2.694, 19.324], [8.273, 6.149, 23.265], [5.102, 6.176, 20.402], [0.469, 4.294, 19.862], [9.916, 6.104, 18.556], [8.435, 3.828, 17.135], [9.49, 4.405, 22.91], [0.436, 7.972, 19.893], [6.763, 2.642, 17.086], [3.129, 0.903, 23.096], [0.052, 2.647, 22.206], [6.063, 2.42, 12.593], [6.967, 9.657, 21.553], [8.507, 4.306, 21.161], [2.603, 6.181, 21.304], [8.272, 9.651, 23.276], [0.051, 6.152, 22.209], [0.051, 9.651, 22.218], [6.076, 7.907, 22.177], [0.764, 4.4, 23.982], [3.968, 4.382, 21.173], [4.088, 0.943, 21.289], [6.555, 9.594, 17.518], [9.085, 4.296, 19.097], [1.498, 4.75, 13.982], [1.968, 6.584, 17.566], [9.489, 7.905, 22.918], [8.996, 7.773, 19.147], [3.131, 4.407, 23.094], [2.921, 7.904, 19.483], [3.084, 0.919, 19.457], [2.522, 9.644, 21.288], [7.599, 5.972, 19.591], [7.975, 0.775, 17.378], [3.386, 7.956, 17.486], [5.19, 8.294, 18.541], [0.763, 0.905, 23.992], [8.986, 0.928, 19.203], [0.345, 3.78, 15.358], [2.47, 4.636, 12.006], [2.922, 4.441, 19.433], [1.802, 2.652, 23.143], [0.762, 7.899, 23.99], [7.467, 7.666, 17.711], [1.473, 9.67, 19.498], [7.462, 9.753, 19.486], [10.173, 2.551, 18.231], [2.556, 2.662, 21.28], [8.166, 2.25, 15.123], [2.342, 2.581, 11.697], [2.414, 9.789, 17.67], [9.795, 9.641, 18.301], [7.815, 2.228, 13.331], [7.646, 2.602, 19.411], [9.552, 9.921, 16.379], [10.353, 0.93, 15.957], [3.539, 4.565, 14.784], [10.456, 5.164, 12.673], [5.068, 5.003, 15.731], [9.769, 2.712, 16.226], [5.523, 10.45, 10.844], [3.459, 0.95, 17.532], [5.572, 8.431, 12.603], [4.202, 2.273, 14.144], [6.329, 6.096, 14.968], [3.34, 9.175, 11.384], [9.271, 6.552, 15.507], [5.378, 1.032, 17.633], [1.34, 6.62, 14.672], [9.575, 8.32, 11.732], [8.204, 3.907, 12.904]]}, "structure_after_r2SCAN": {"cell_angstrom": [10.5, 10.5, 29.0], "elements": "O O Si O Si Si Si O O O O Si O O O O O O O Si O Si O Si O Si Si O O Si O Si O O O O O Si O O Si O Si Si O O Si O O O O Si Si O O O Si O Si O O O O O O O O Si O Si Si O O O O O Hf O O Hf Hf Hf O O Hf O O O O O Hf O O Hf Hf Hf Hf O O O O O Hf O Hf O O O Hf O O O O O O O Hf Hf Hf Hf Hf O Hf Hf O O O O O O Hf O O Hf O O O Hf O O Hf O O O O Ti O O Ti O Ti O O O Ti Ti O Ti O Y O O O O O Y O", "tags": "10101110010010010110101010010010010000111011101000000100111001110110001011212111111121122221121212111121122121122222111111212111111121111221111111111111111111111111111", "positions_angstrom": [[3.366, 0.887, 9.641], [4.858, 1.587, 7.477], [4.97, 6.849, 9.322], [4.294, 5.002, 6.555], [8.902, 5.187, 12.197], [3.882, 0.116, 10.968], [0.016, 7.371, 15.047], [9.667, 4.363, 5.96], [8.791, 8.791, 8.103], [3.377, 1.002, 12.23], [9.619, 6.216, 7.623], [8.195, 3.984, 6.58], [4.041, 5.928, 10.243], [8.882, 0.385, 5.008], [7.023, 5.058, 6.224], [8.533, 5.216, 10.594], [2.601, 3.229, 5.744], [4.825, 9.016, 16.199], [9.17, 2.839, 10.31], [2.325, 1.642, 5.844], [5.612, 3.068, 15.474], [7.65, 1.052, 5.854], [9.84, 8.328, 13.892], [9.894, 7.629, 8.359], [3.385, 8.957, 14.052], [5.708, 5.776, 6.812], [1.197, 8.036, 6.084], [5.184, 4.795, 12.236], [0.794, 8.129, 7.681], [0.125, 5.529, 6.529], [5.89, 7.906, 10.095], [8.999, 10.402, 8.109], [2.305, 1.253, 7.448], [3.373, 6.766, 12.638], [0.942, 1.291, 5.102], [7.701, 0.554, 7.406], [5.988, 5.991, 8.4], [3.509, 1.893, 8.354], [9.005, 1.189, 12.263], [7.719, 9.22, 11.584], [3.765, 5.466, 11.749], [0.524, 9.231, 5.231], [6.204, 8.981, 11.267], [4.334, 9.943, 14.949], [0.838, 1.657, 10.968], [8.339, 3.732, 8.177], [3.841, 8.296, 12.657], [3.242, 3.494, 8.364], [4.696, 9.592, 6.92], [5.389, 7.23, 6.15], [7.774, 2.646, 5.801], [4.857, 0.524, 6.219], [4.173, 8.086, 6.828], [6.592, 3.512, 10.205], [3.883, 7.493, 8.322], [3.593, 0.827, 5.235], [8.112, 3.891, 9.759], [3.345, 0.618, 15.558], [5.539, 3.403, 11.422], [1.544, 5.079, 7.189], [6.196, 0.616, 5.321], [4.092, 2.972, 10.894], [5.455, 0.296, 14.232], [10.141, 7.504, 9.93], [0.556, 6.672, 5.463], [9.349, 0.316, 9.678], [0.233, 8.454, 16.238], [10.387, 0.167, 5.588], [2.803, 8.039, 5.967], [2.924, 4.26, 6.959], [9.736, 1.454, 10.805], [10.269, 0.291, 7.199], [4.964, 2.532, 20.649], [8.384, 0.752, 21.138], [5.999, 4.269, 22.116], [4.916, 9.545, 20.777], [1.724, 6.016, 23.093], [5.864, 4.341, 17.592], [8.239, 6.6, 12.703], [1.387, 6.0, 19.327], [5.916, 6.266, 18.354], [7.723, 7.271, 14.58], [7.789, 9.09, 15.711], [8.371, 7.764, 21.085], [9.41, 0.767, 22.871], [2.424, 2.301, 17.462], [0.414, 0.75, 19.85], [5.998, 0.769, 22.124], [8.196, 2.517, 23.218], [3.054, 7.767, 23.055], [6.887, 6.022, 21.498], [4.461, 6.242, 16.869], [1.985, 2.643, 13.401], [1.725, 9.513, 23.097], [3.959, 7.803, 21.199], [6.888, 2.518, 21.499], [1.577, 2.56, 19.282], [8.194, 6.011, 23.214], [5.032, 6.039, 20.35], [0.392, 4.154, 19.837], [9.858, 5.978, 18.53], [8.388, 3.694, 17.099], [9.411, 4.267, 22.858], [0.365, 7.853, 19.859], [6.704, 2.521, 17.056], [3.05, 0.765, 23.044], [-0.027, 2.509, 22.155], [6.055, 2.37, 12.595], [6.888, 9.519, 21.502], [8.423, 4.172, 21.112], [2.53, 6.044, 21.257], [8.193, 9.513, 23.224], [-0.028, 6.015, 22.158], [-0.028, 9.513, 22.166], [5.997, 7.769, 22.125], [0.685, 4.262, 23.931], [3.89, 4.244, 21.126], [4.013, 0.805, 21.245], [6.486, 9.459, 17.465], [9.02, 4.174, 19.059], [1.464, 4.665, 13.945], [1.896, 6.448, 17.525], [9.41, 7.767, 22.867], [8.939, 7.653, 19.099], [3.052, 4.269, 23.043], [2.855, 7.767, 19.425], [3.012, 0.779, 19.406], [2.452, 9.504, 21.239], [7.542, 5.853, 19.549], [7.908, 0.646, 17.33], [3.314, 7.824, 17.434], [5.13, 8.162, 18.485], [0.684, 0.767, 23.94], [8.918, 0.801, 19.156], [0.291, 3.679, 15.301], [2.439, 4.553, 11.955], [2.85, 4.298, 19.385], [1.723, 2.514, 23.091], [0.683, 7.762, 23.938], [7.407, 7.53, 17.649], [1.41, 9.543, 19.444], [7.393, 9.616, 19.437], [10.118, 2.418, 18.199], [2.485, 2.521, 21.232], [8.126, 2.154, 15.082], [2.322, 2.533, 11.664], [2.352, 9.659, 17.616], [9.725, 9.523, 18.263], [7.817, 2.2, 13.292], [7.57, 2.471, 19.367], [9.49, 9.802, 16.337], [10.297, 0.813, 15.917], [3.498, 4.473, 14.734], [10.439, 5.117, 12.641], [5.019, 4.884, 15.694], [9.726, 2.601, 16.177], [5.476, 10.387, 10.862], [3.391, 0.827, 17.482], [5.476, 8.346, 12.608], [4.164, 2.156, 14.102], [6.286, 5.985, 14.953], [3.277, 9.118, 11.346], [9.214, 6.423, 15.434], [5.31, 0.909, 17.58], [1.308, 6.521, 14.67], [9.544, 8.331, 11.729], [8.184, 3.892, 12.887]]}, "run_times": ["melt and quench of 2 cells with the learned potential PET-MAD, 64 runs (167 atoms): 3,027 to 7,310 s each on 4 vCPUs (AMD EPYC, Intel Xeon).", "r²SCAN relaxation, 128 runs (167 atoms): 113 to 884 s each on 16 vCPUs (AMD EPYC, Intel Xeon).", "HSE06 single point, 4 runs (167 atoms): 478 to 940 s each on 16 vCPUs (AMD EPYC, Intel Xeon)."]}